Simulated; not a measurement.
{"formula": "AuSeO3", "space_group": "P-1", "property": "point defect", "of": {"defect": "O vacancy", "site": ["O", "2i", 0.265, 0.663, 0.4571]}, "method": {"name": "DD-RSH-CAM supercell at one k-point, with the atoms held where r²SCAN+rVV10 left them after a search in PBEsol, and corrected for its size", "program": "VASP 6.6.1, with our DFT code for the band gap and the permittivities, and pydefect 0.10.1 for the correction", "known_error": "Seven anion vacancies' levels were 0.2 eV from measured ones on average."}, "notes": ["Charges from +2 to −2 were calculated, in a supercell of 60 atoms whose images lie 9.7 Å apart. There, at one mean-value k-point, away from Γ, VASP relaxed 15 defect structures with PBEsol, and then, with r²SCAN+rVV10, the best at each charge that the defect held. A relaxation stops, often at its first step in the second functional, once it is predicted to gain under 4 meV more in the first or 8 meV in the second, and that gain is counted. One that runs out of steps may have up to 50 meV left. The size correction (after Kumagai and Oba) uses a static permittivity of 4.7 to 10.0 by axis. Of three sites it is on the one that is lowest at a charge of 0, by 0.09 and 0.41 eV in PBEsol. Its other charges were started only there, and on another site its levels may differ.", "The remaining notes are on the crystal's structure and ground state.", "In our tests on compounds of Rh, Ir, Pd, Pt or Au with oxygen or a halogen, the gap in r²SCAN+rVV10 was typically 30 to 50% narrower than HSE06's, which may itself be too wide.", "With spin–orbit coupling a gap in r²SCAN+rVV10 is usually too narrow, so it needn't be nearer the real one than the gap without."], "caution": "Some of these results are doubtful; see the notes after them.", "structure": {"cell": {"a": 4.481, "b": 4.754, "c": 7.35, "alpha": 80.81, "beta": 79.92, "gamma": 87.64}, "sites": [["Au", "1a", 0, 0, 0], ["Au", "1b", 0, 0, 0.5], ["Se", "2i", 0.4573, 0.6063, 0.2477], ["O", "2i", 0.1781, 0.6284, 0.1081], ["O", "2i", 0.265, 0.663, 0.4571], ["O", "2i", 0.3893, 0.0554, 0.8208]], "relaxed_in": "r²SCAN+rVV10", "starting_structure": "a calculated one from the Alexandria database"}, "values": {"host_band_gap_eV": 3.17, "stable_charges": [0], "further_charges_may_be_stable": true, "transition_levels": []}, "ground_state": {"method": "r²SCAN+rVV10", "program": "our DFT code", "energy_above_hull_meV_per_atom": 33, "magnetic_order": "none"}, "notes_on_the_results": {"notes": ["VASP then ran DD-RSH-CAM on one of the defect's structures and on the perfect cell, with the atoms held. Those are the states that were stable in r²SCAN or might become so, and the hybrid hasn't tested any other charge. The valence-band top is the perfect cell's highest level, moved by r²SCAN's step from its k-point to the true top, and the gap of 3.2 eV is DD-RSH-CAM's by our DFT code. These values leave out spin–orbit coupling, which narrows the ground state's gap by 0.14 eV. DD-RSH-CAM's share of exact exchange falls from 100% at short range to 20% at long range, which is the inverse of the crystal's electronic permittivity, and is half way between at 0.4 Å. Where a band edge is made of d levels whose shell isn't full, DD-RSH-CAM's gap can be far too wide: by 1 to 3 eV in the monoxides from MnO to NiO (Liu et al., 2020, J. Phys.: Condens. Matter 32, 015502). In our tests it is 0.7 eV too wide in TiO₂, whose shell is empty, and in LiCoO₂, whose cobalt has no moment, it is 6.5 eV where HSE06 gives 4.2.", "The defect seems to be neutral at every Fermi level, with no level found in the gap. No positive state was found to be stable in the gap. No negative state was found to be stable in the gap.", "Counting from the valence-band top, the study from r²SCAN+rVV10's energies, in HSE06's gap of 2.3 eV, has no level in the gap.", "At a charge of 0, its nearest Se (at first 1.68 Å away) moves about 0.3 Å inwards, and its nearest Au (at first 1.99 Å away) moves about 0.3 Å inwards.", "At a charge of 0, DD-RSH-CAM leaves a force of 2.0 eV/Å, net of any in the perfect cell, on an atom, so that state might gain up to some tenths of an eV by relaxing.", "The study in r²SCAN has these doubts, which the hybrid hasn't tested. A separate search, for the crystal's doping limits, found this defect lower, with a formation energy at the valence-band top of 2.73 eV at a charge of −1, 4.79 eV at −2 and 7.62 eV at −3, though perhaps on another site. So a stable charge or a level may be missing or wrong here.", "The remaining notes are on the crystal's structure and ground state.", "The crystal's relaxation moved far from the starting structure.", "Learned potentials relaxed some other structures of this formula and put them higher, and DFT didn't calculate them, so one may still be lower."]}, "run_times": {"this_property": ["Our DFT code, r²SCAN DFPT permittivity and Born charges with their ground state (10 atoms, 168 k-points, further k-points of its own for the field's response): 26 s on 16 vCPUs (AMD EPYC).", "Our DFT code, RPA@r²SCAN dielectric matrix at one q-point with its ground state (10 atoms, 4 k-points, 635 empty bands, 150 eV screening cutoff): 11 s on 16 vCPUs (AMD EPYC).", "Our DFT code, DD-RSH-CAM single point (10 atoms, 108 k-points): 77 s on 16 vCPUs (AMD EPYC).", "Our DFT code, DD-RSH-CAM's screened stand-in single point with band energies (10 atoms, 108 k-points, bands at 5 k-points): 2.5 min on 16 vCPUs (AMD EPYC).", "Our DFT code, r²SCAN single point (10 atoms, 72 k-points): 12 s on 4 vCPUs (AMD EPYC).", "Our DFT code, r²SCAN single point (10 atoms, 280 k-points): 10 s on 16 vCPUs (AMD EPYC).", "Our DFT code, r²SCAN single point with band energies (10 atoms, 72 k-points, bands at 239 k-points): 7 s on 16 vCPUs (AMD EPYC).", "Our DFT code, r²SCAN single point with band energies (10 atoms, 72 k-points, bands at 67 k-points): 24 s on 4 vCPUs (AMD EPYC).", "Our DFT code, HSE06 single point with band energies (10 atoms, 108 k-points, bands at 6 k-points): 2.3 min on 16 vCPUs (AMD EPYC).", "Our DFT code, r²SCAN single point with band energies (10 atoms, 126 k-points, bands at 4 k-points): 14 s on 4 vCPUs (AMD EPYC).", "Our DFT code, r²SCAN DFPT Γ-point phonons, permittivity and Born charges with their ground state (10 atoms, 168 k-points, further k-points of its own for the field's response): 67 s on 16 vCPUs (AMD EPYC).", "pydefect, finite-size charge corrections, 10 runs: 2 to 3 s each on 4 vCPUs (AMD EPYC), summing to 24 s.", "Its runs, timed or not, include those on the perfect crystal, and the semilocal search for the defect's structures."]}}